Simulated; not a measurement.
{"formula": "In3PO4", "space_group": "P6_3", "property": "point defect", "of": {"defect": "In vacancy"}, "method": {"name": "r²SCAN supercell at one k-point, searched from several starting structures in PBEsol, corrected for its size, and set against HSE06's band edges", "program": "VASP 6.6.1, with our DFT code for the band edges and the permittivity, and pydefect 0.10.1 for the correction"}, "notes": ["Charges from +1 to −1 were calculated, in a supercell of 48 atoms whose images lie 9.6 Å apart. There, at one mean-value k-point, away from Γ, VASP relaxed eight defect structures with PBEsol, and then, with r²SCAN, the best at each charge that the defect held. A relaxation stops, often at its first step in the second functional, once it is predicted to gain under 4 meV more in the first or 8 meV in the second, and that gain is counted. One that runs out of steps may have up to 50 meV left. The size correction (after Kumagai and Oba) uses a static permittivity of 19.4 to 19.8 by axis.", "The remaining notes are on the crystal's structure and ground state.", "The gap of an oxide of Zn, Cd, In or tetravalent Sn in r²SCAN is often half the real one."], "caution": "Some of these results are doubtful; see the notes after them.", "values": {"host_band_gap_eV": 1.18, "stable_charges": [0, -1], "transition_levels": [{"charges": "0/-1", "above_valence_band_eV": 0.02, "below_conduction_band_eV": 1.17, "kind": "shallow acceptor"}], "formation_energy_with_fermi_level_at_valence_band_top_eV": {"0": 0.68, "-1": 0.7}, "formation_energy_with_fermi_level_in_mid_gap_eV": 0.11, "growth_for_these_energies": {"favours_the_defect": "most", "chemical_potentials_from_elements_at_0_K_eV": {"In": 0.0}, "in_equilibrium_with": ["the phases into which the crystal would decompose, in its place", "elemental In"]}}, "structure": {"cell": {"a": 8.324, "c": 4.835}, "sites": [["In", "6c", 0.0871, 0.351, 0], ["P", "2b", "1/3", "2/3", 0.5107], ["O", "2b", "1/3", "2/3", 0.1896], ["O", "6c", 0.1319, 0.5513, 0.6177]], "relaxed_in": "r²SCAN", "starting_structure": "a calculated one, made by putting other elements into a structure from the Materials Project or the Crystallography Open Database and relaxing it with the learned potential PET-OMat"}, "ground_state": {"method": "r²SCAN", "program": "our DFT code", "energy_above_hull_meV_per_atom": 51, "magnetic_order": "none"}, "notes_on_the_results": {"notes": ["Aligned by the mean electrostatic potential, HSE06's valence-band top lies 0.13 eV below r²SCAN's, and its conduction-band bottom 0.12 eV above r²SCAN's, whose gap is 0.93 eV with the supercell's settings. Unless it is said below, a deep level stays put while those edges move, so its depth changes by that edge's shift.", "The level (0/−1) is shallow: no deeper state of its hole was found by a search that began in PBEsol, and a hydrogen-like model with a calculated band mass of 0.54 free-electron masses binds it by roughly 0.019 eV.", "At a charge of −1, its 3 nearest O (at first 2.39 to 2.56 Å away) move about 0.15 Å outwards.", "These energies put the crystal 51 meV per atom above its competing phases of other formulas, so it is taken as level with them, which narrows the chemical potentials' range or fixes them.", "O₂ is taken as no richer than at 1000 K and 1 bar, and all else is at 0 K. With the Fermi level less than 0.48 eV below the conduction-band bottom its energy is below zero, so it would form until it had pushed the Fermi level back. No growth is in equilibrium with so unstable a crystal. Its own atoms' chemical potentials are on average 0.05 eV higher than those that are used, and one element's may be many times that, which would shift the formation energies, but not the levels."], "on_the_method": {"known_error": "This sort of defect wasn't checked systematically, but donors' levels deeper than 0.1 eV were 0.4 eV from measured ones on average, and anion vacancies' 0.6 eV; formation energies were 0.5 eV off for Schottky and Frenkel pairs, nearly all in halides, and a like calculation of neutral oxygen vacancies was 0.8 eV off."}}, "run_times": {"this_property": ["Our DFT code, r²SCAN single point (16 atoms, 45 k-points): 10 s on 4 vCPUs (Intel Xeon).", "Our DFT code, HSE06 single point with band energies (16 atoms, 96 k-points, bands at 4 k-points): 3.0 min on 16 vCPUs (AMD EPYC).", "Our DFT code, r²SCAN single point with band energies (16 atoms, 96 k-points, bands at 4 k-points): 21 s on 4 vCPUs (AMD EPYC).", "Our DFT code, r²SCAN DFPT Γ-point phonons, permittivity and Born charges with their ground state (16 atoms, 96 k-points, further k-points of its own for the field's response): 85 s on 16 vCPUs (AMD EPYC).", "pydefect, finite-size charge corrections, 7 runs: 2 to 4 s each on 4 vCPUs (AMD EPYC), summing to 19 s.", "Its runs, timed or not, include those on the perfect crystal, and any on an element, but not those behind its hull of competing phases."]}}